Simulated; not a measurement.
{"formula": "AgSbSeS", "space_group": "R3m", "property": "refractive index and optical absorption", "method": {"name": "r²SCAN with spin–orbit coupling, by independent particles, with the shift that would give HSE06's gap without the coupling, and without excitons, local fields or phonons", "program": "dft", "known_error": "In our tests it missed 15 measured gaps of compounds of Tl, Pb or Bi by 0.4 eV on average, mostly too low, and eight refractive indices were 4% too high."}, "notes": ["Each transition is smeared by 0.1 eV, which limits how well an onset is placed.", "The onsets share the error of HSE06's gap. In our tests on 80 compounds of Cu or Ag, HSE06 missed the measured gap by 0.35 eV on average, and was usually too narrow.", "The remaining notes are on the crystal's structure and ground state.", "r²SCAN+rVV10 puts Cu's and Ag's filled d levels too high, so such a compound's gap is typically 0.6 to 1.1 eV too narrow, and can close.", "With spin–orbit coupling a gap in r²SCAN+rVV10 is usually too narrow, so it needn't be nearer the real one than the gap without."], "caution": "The crystal's structure or ground state is in some doubt; see the notes after the results.", "structure": {"cell": {"a": 4.585, "c": 17.434}, "sites": [["Ag", "3a", 0, 0, 0], ["Sb", "3a", 0, 0, 0.4993], ["Se", "3a", 0, 0, 0.3542], ["S", "3a", 0, 0, 0.8477]], "relaxed_in": "r²SCAN+rVV10", "starting_structure": "a calculated one from the Alexandria database"}, "values": {"refractive_index_at_long_wavelengths": 3.13, "electronic_permittivity": 9.82, "refractive_index_at_589_nm": 3.92, "refractive_index_at_589_nm_by_polarisation": {"across c": 4.13, "along c": 3.5}, "birefringence_at_long_wavelengths": 0.458, "birefringence_at_589_nm": 0.623, "abbe_number": null, "onset_of_direct_absorption_at_1_per_μm_eV": 1.73, "onset_above_band_gap_eV": 0.26, "onset_of_direct_absorption_at_10_per_μm_eV": 1.92, "direct_absorption_at_589_nm_per_μm": 13, "efficiency_of_an_ideal_solar_cell_0.5_μm_thick_by_direct_absorption_percent": 23.2}, "ground_state": {"method": "r²SCAN+rVV10", "program": "dft", "energy_above_hull_meV_per_atom": 124, "magnetic_order": "none"}, "notes_on_the_results": {"notes": ["Every transition is moved up by 0.49 eV, which without the coupling would make the least direct gap 1.88 eV, as in HSE06. The coupling narrows r²SCAN's least direct gap by 0.18 eV, to 1.22 eV, which the shift makes 1.71 eV. It narrows r²SCAN's band gap by 0.16 eV, and the same change turns the 1.63 eV in HSE06 into 1.47 eV.", "The polarisations' onsets lie close together: their spread, from where one reaches 1 per μm to where all do, is 0.04 eV.", "Up to 9 eV, the mean ε₂, smoothed by 0.1 eV, has peaks of 13 at 2.6 eV, 8.9 at 5.2 eV and 7.5 at 7.5 eV.", "Light of 589 nm lies above the direct gap, so the index there is the real part of a complex one, which we haven't tested and which can change fast with the wavelength. The mean index doesn't rise from 656 nm to 486, where it is 4.02 and 3.94, so it has no Abbe number.", "Sunlight (AM1.5G) offers 30.0 mA/cm² above the band gap of 1.47 eV, of which a film 500 nm thick on a mirror, with no reflection at its front, absorbs 21.6 by direct transitions. With only the radiative loss of a perfect absorber with that gap, a film's efficiency would be 23.2%.", "Without the coupling, by the same functional and shift, absorption would reach 1 per μm at 1.93 eV, which is 0.30 eV above its band gap of 1.63 eV; the spread between polarisations would be 0.08 eV; at 589 nm the absorption would be 8.5 per μm and the index 4.45; a film's efficiency would be 20.0%.", "The remaining notes are on the crystal's structure and ground state.", "Another structure of this formula, one from the Materials Project in space group P4/mmm, lies 33 meV per atom below the crystal."]}, "run_times": {"this_property": ["r²SCAN single point, 2 runs (4 atoms): 6 s (108 k-points) and 12 s (432 k-points) on 4 vCPUs (AMD EPYC).", "r²SCAN single point with band energies, 2 runs (4 atoms, 108 k-points): 10 s (bands at 92 k-points) and 12 s (bands at 45 k-points) on 4 vCPUs (AMD EPYC).", "HSE06 single point with band energies (4 atoms, 196 k-points, bands at 5 k-points): 23 s on 16 vCPUs (AMD EPYC).", "r²SCAN+SOC single point with band energies (4 atoms, 108 k-points, with a search for the band edges over many further k-points): 8 s on 16 vCPUs (AMD EPYC).", "r²SCAN+SOC single point with independent-particle optics (4 atoms, 196 k-points, 24,500-point k-mesh for the optics, 96 bands): 5.9 min on 16 vCPUs (AMD EPYC).", "r²SCAN single point with independent-particle optics (4 atoms, 196 k-points, 24,500-point k-mesh for the optics, 48 bands): 67 s on 16 vCPUs (AMD EPYC).", "r²SCAN single point with independent-particle optics (4 atoms, 196 k-points, 48 bands, k·p interpolation between the k-points): 25 s on 4 vCPUs (AMD EPYC).", "Together these used 2.1 vCPU-hours."]}}